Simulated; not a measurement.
{"material": "HfO2 with Gd on 6.25% of the cation sites and compensating vacancies on 1.56% of the O sites, as a (001) film at +1% biaxial strain", "series": ["Fluorite oxides with 2 Gd on cation sites and 1 anion vacancy, in a cell of 32 formula units, as a (001) film at +1% strain: the host changes", "HfO2 with 2 X on cation sites and 1 anion vacancy, in a cell of 32 formula units, as a (001) film at +1% strain: the element X changes", "HfO2 with 2 Gd on cation sites and 1 anion vacancy, in a cell of 32 formula units, as a (001) film: the strain changes"], "method": "Plane-wave PAW DFT in our DFT code, with static nuclei, in a neutral periodic cell of 32 formula units, Hf30Gd2O63. Structures were searched with the learned potential PET-MAD, which also proposed the steps, and relaxed on r²SCAN+rVV10's forces at the k-point (¼, ¼, ¼). Values in r²SCAN, PBEsol and LDA are each relaxed again in that functional, on its own lattice, and HSE06's are single points on the r²SCAN+rVV10 structures. Energies, gaps and charges are taken on four k-points that include Γ, after a search for lower electronic states, which also tries spin in the main method, and in the others if the gap is narrow. A gap is between the last filled and the first empty level there, a defect's included. The smooth cutoff is centred at 570 eV, or 510 eV in HSE06. The film is a bulk cell with no surfaces, whose plane is held at this strain from the same composition's stress-free polar phase (positive is tensile). It can stretch and shear out of that plane. The polar phase's long axis is a, its polar and spacer layers alternate along b, and its polar axis is c. Space groups are those of the pure oxides. The starting state was tested for a plateau by relaxing its atoms further, towards 0.001 eV/Å, and then its cell if they moved, and any fall of over 0.5 meV per formula unit was kept. The reversed states and any minimum on a route weren't tested so. The cations are in one fixed quasi-random arrangement. The 4f shell of Gd is held in the core. Coordinations are Hoppe's effective ones, with their weighted bond lengths. The dopants' and vacancies' sites aren't searched again in the reversed state, so it can differ in energy. Uniform reversal is a climbing elastic band on which the rows of anions along c are held in step, as is the ions' net shift along a and b. The atoms are otherwise free. A barrier is its top over the starting state. That top wasn't tested for a second unstable direction, so a lower way may lie beside it. The polarisation is half the charge that a reversal moves along c, by Berry phases. Those phases, and the images' and the reversed state's energies, are at (¼, ¼, ¼). The steepest slope is the field along c at which the band's own path would run downhill throughout. Nothing is relaxed in a field, so it only estimates the intrinsic coercive field. Real films switch by nuclei and moving walls, at lower fields. The free path holds no atoms, and its barrier depends on the cell's size. It was searched with PET-MAD, on which its way between the saddles rests. The other methods have only the saddle that is highest in the main one.", "known_errors": ["The checks against measurements give mean differences, for r²SCAN+rVV10 unless another method is named. Our marks were set beforehand. A value's is in brackets, and changes between compositions or stresses have to be within 50% of their size, with 80% going the right way.", "The polarisation by the tetragonal route, against spontaneous ones inferred from Y-doped HfO2 films: 12% off on 3 values (mark 20%). This met our marks.", "That polarisation, against √3 times the remanent one of (111) HfO2 films with Ce, Y or Zr: 2.1 times as large on 5 values (mark 20%); the changes are 46% off; 2 of 2 go the right way. This missed our marks. A remanent value counts only the part of a film that is polar and switches.", "The steepest slope of a uniform reversal's energy against its polarisation, on the route where it's least, against the coercive fields along c of (111) HfO2 films with Ce, Y or Zr: 7.7 times as large on 5 values (mark 50%). This missed our marks. Films switch by nuclei and moving walls.", "Barriers have no measured values. Other dopants weren't checked, nor the effects of vacancies or strain.", "VASP's r²SCAN+rVV10 differs by 4% on 22 barriers (of 74 meV per formula unit on average).", "In undoped crystals, on 24 barriers (of 106 meV per formula unit on average), the differences from the RPA are 5% for r²SCAN+rVV10, 7% for r²SCAN, 5% for PBEsol, 9% for LDA and 12% for HSE06.", "The free path is searched twice, the second time harder, and the lower sound one is kept. ", "Our DFT code warns that the Berry phases' mesh is coarse, but 2×2×4 k-points changed 15 polarisations by 0.3% at most.", "Another quasi-random arrangement of the dopants changed 48 uniform barriers by 11% on average, and 37 meV per formula unit at most."], "doubts": ["Some of these results are doubtful; see the notes after them."], "starting_state": {"r²SCAN+rVV10": {"a_b_c_A": [5.303, 5.087, 5.046], "angles_deg": [89.7, 90.0, 90.0], "volume_per_cation_site_A3": 34.03, "by_element": {"Gd": {"coordination": 6.4, "bond_A": 2.299, "bader_charge_e": 2.2}, "Hf": {"coordination": 6.6, "bond_A": 2.136, "bader_charge_e": 2.73}, "O": {"coordination": 3.4, "bond_A": 2.141, "bader_charge_e": -1.37}}, "mean_anion_shifts_from_fluorite_A": {"tetragonal_along_a": 0.354, "polar_along_c": 0.265, "antipolar_along_c": 0.268}, "mean_stress_in_the_plane_GPa": 4.4}, "gap_eV": {"r²SCAN+rVV10": 3.8, "HSE06": 4.91}}, "uniform_reversal": {"by the tetragonal structure": {"motion": "The threefold oxygens go back through their fluorite sites, and the same layers end polar.", "barrier_meV_per_formula_unit": {"r²SCAN+rVV10": 73.4, "PBEsol": 68.7, "LDA": 68.0, "HSE06": 70.5}, "polarisation_uC_per_cm2": {"r²SCAN+rVV10": 45.9, "PBEsol": 46.3, "LDA": 49.0}, "steepest_slope_as_a_field_there_and_back_MV_per_cm": {"r²SCAN+rVV10": [14.1, 12.2], "PBEsol": [13.4, 11.7], "LDA": [13.7, 12.6]}, "reversed_state's_energy_meV_per_formula_unit": {"r²SCAN+rVV10": 22.5, "r²SCAN": 21.9, "PBEsol": 19.7, "LDA": 20.1}, "no_field": "In r²SCAN the band takes another way, or is too irregular for one.", "r²SCAN+rVV10": {"tetragonal_minimum": "none, so the band may pass by other structures", "anions'_mean_travel_against_the_cations_A": 0.52, "effective_charge_of_an_anion_over_that_travel_e": -1.9, "images": {"charge_switched_uC_per_cm2": [0.0, 6.3, 12.7, 19.8, 27.9, 37.5, 47.6, 57.5, 64.5, 72.3, 79.4, 85.8, 91.9], "energy_meV_per_formula_unit": [0.0, 7.0, 24.2, 44.6, 60.1, 66.9, 70.3, 73.2, 71.3, 61.2, 44.4, 28.9, 22.5], "largest_force_left_eV_per_A": 0.08}}, "top": {"r²SCAN+rVV10": {"a_b_c_A": [5.303, 5.087, 5.049], "angles_deg": [90.9, 90.1, 90.0], "volume_per_cation_site_A3": 34.05, "by_element": {"Gd": {"coordination": 6.9, "bond_A": 2.305, "bader_charge_e": 2.2}, "Hf": {"coordination": 6.1, "bond_A": 2.127, "bader_charge_e": 2.73}, "O": {"coordination": 3.1, "bond_A": 2.135, "bader_charge_e": -1.37}}, "mean_anion_shifts_from_fluorite_A": {"tetragonal_along_a": 0.297, "polar_along_c": -0.056, "antipolar_along_c": -0.044}, "mean_stress_in_the_plane_GPa": 4.2}, "gap_eV": {"r²SCAN+rVV10": 4.13, "HSE06": 5.24}}}, "with the layers changing roles": {"motion": "The spacer layers turn polar as the polar ones turn into spacers. Halfway is the Pbcn structure, or the tetragonal one where the antipolar shift vanishes.", "barrier_meV_per_formula_unit": {"r²SCAN+rVV10": 37.6, "HSE06": 25.0}, "HSE06_along_the_band": {"about": "The r²SCAN+rVV10 top is image 3, where the start is 0. HSE06 was run on each inner image whose r²SCAN+rVV10 energy over the start is positive and exceeds 80% of HSE06's at that top, and its highest counts as its top. Its own path wasn't relaxed.", "energy_by_image_meV_per_formula_unit": {"2": 20.3, "3": 25.0, "4": 16.4, "11": 10.1, "13": 13.8, "14": 19.8, "15": 16.7, "the band's end": 15.6}}, "polarisation_uC_per_cm2": {"r²SCAN+rVV10": 45.7, "r²SCAN": 42.9, "PBEsol": 45.8, "LDA": 48.7}, "steepest_slope_as_a_field_there_and_back_MV_per_cm": {"r²SCAN+rVV10": [15.6, 16.2], "r²SCAN": [17.5, 18.0], "PBEsol": [18.0, 18.4], "LDA": [17.2, 17.5]}, "reversed_state's_energy_meV_per_formula_unit": {"r²SCAN+rVV10": 15.7, "r²SCAN": 14.5, "PBEsol": 15.3, "LDA": 16.9}, "antipolar_shift_near_halfway_A": {"r²SCAN+rVV10": 0.25, "r²SCAN": 0.25, "PBEsol": 0.24, "LDA": 0.24}, "r²SCAN+rVV10": {"note": "A structure on the way lies below both polar states, so they're only metastable against it.", "anions'_mean_travel_against_the_cations_A": 0.518, "effective_charge_of_an_anion_over_that_travel_e": -1.9, "images": {"charge_switched_uC_per_cm2": [0.0, 5.7, 12.8, 20.3, 28.7, 36.6, 42.9, 46.6, 50.3, 54.1, 60.4, 66.8, 73.1, 78.1, 81.8, 86.7, 91.4], "energy_meV_per_formula_unit": [0.0, 10.3, 29.0, 37.7, 31.1, 19.5, 5.3, -7.8, -9.7, 3.3, 16.7, 23.7, 18.4, 21.2, 26.1, 20.3, 15.7], "largest_force_left_eV_per_A": 0.06}}, "top": {"r²SCAN+rVV10": {"a_b_c_A": [5.303, 5.087, 5.105], "angles_deg": [89.9, 93.4, 90.0], "volume_per_cation_site_A3": 34.37, "by_element": {"Gd": {"coordination": 6.6, "bond_A": 2.303, "bader_charge_e": 2.2}, "Hf": {"coordination": 6.3, "bond_A": 2.112, "bader_charge_e": 2.73}, "O": {"coordination": 3.2, "bond_A": 2.121, "bader_charge_e": -1.37}}, "mean_anion_shifts_from_fluorite_A": {"tetragonal_along_a": 0.367, "polar_along_c": 0.15, "antipolar_along_c": 0.231}, "mean_stress_in_the_plane_GPa": 0.3}, "gap_eV": {"r²SCAN+rVV10": 3.82, "HSE06": 4.94}}}, "across the cation planes": {"motion": "The threefold oxygens go on through a plane of cations, by the Pbcm structure. That moves charge the opposite way to the other two routes.", "barrier_meV_per_formula_unit": {"r²SCAN+rVV10": 163.3, "r²SCAN": 177.7, "PBEsol": 163.9, "LDA": 158.2, "HSE06": 193.6}, "polarisation_uC_per_cm2": {"r²SCAN+rVV10": 67.9, "r²SCAN": 69.6, "PBEsol": 67.8, "LDA": 67.0}, "steepest_slope_as_a_field_there_and_back_MV_per_cm": {"r²SCAN+rVV10": [17.9, 17.5], "r²SCAN": [18.9, 18.8], "PBEsol": [18.0, 17.9], "LDA": [18.2, 17.9]}, "reversed_state's_energy_meV_per_formula_unit": {"r²SCAN+rVV10": 4.2, "r²SCAN": 4.4, "PBEsol": 3.7, "LDA": 3.5}, "r²SCAN+rVV10": {"anions'_mean_travel_against_the_cations_A": 0.71, "effective_charge_of_an_anion_over_that_travel_e": -2.06, "images": {"charge_switched_uC_per_cm2": [0.0, 7.7, 17.6, 31.1, 48.0, 67.0, 86.4, 103.9, 118.0, 128.3, 135.7], "energy_meV_per_formula_unit": [0.0, 10.8, 46.7, 93.8, 142.3, 163.2, 143.8, 97.4, 46.5, 4.2], "largest_force_left_eV_per_A": 0.07}}, "top": {"r²SCAN+rVV10": {"a_b_c_A": [5.303, 5.087, 4.919], "angles_deg": [91.0, 89.9, 90.0], "volume_per_cation_site_A3": 33.17, "by_element": {"Gd": {"coordination": 6.5, "bond_A": 2.324, "bader_charge_e": 2.2}, "Hf": {"coordination": 6.2, "bond_A": 2.127, "bader_charge_e": 2.72}, "O": {"coordination": 3.1, "bond_A": 2.123, "bader_charge_e": -1.36}}, "mean_anion_shifts_from_fluorite_A": {"tetragonal_along_a": 0.354, "polar_along_c": 0.601, "antipolar_along_c": 0.6}, "mean_stress_in_the_plane_GPa": 4.8}, "gap_eV": {"r²SCAN+rVV10": 3.77, "HSE06": 4.83}}}}, "easiest_uniform_route": {"r²SCAN+rVV10": "with the layers changing roles", "LDA": "with the layers changing roles", "HSE06": "with the layers changing roles"}, "lowest_free_path_found": {"search": "PET-MAD relaxed 14 paths, towards 3 reversed states. The one that was kept, by its r²SCAN+rVV10 top, began as the route with the layers changing roles, taken as a moving front. It has 3 high summits in PET-MAD, of which r²SCAN+rVV10 refined 1.", "barrier_meV_per_formula_unit": {"r²SCAN+rVV10": 23.1, "r²SCAN": 16.0, "PBEsol": 19.8, "LDA": 27.7, "HSE06": 15.9}, "PET-MAD": {"deepest_well_on_the_way_under_both_polar_states_meV_per_formula_unit": 45}, "r²SCAN+rVV10": {"barrier_eV_per_cell": 0.74, "barrier_over_the_lowest_uniform_one": 0.61, "rows_of_oxygen_at_the_top": {"under a fifth of the way": 12, "on their way": 4, "over four fifths of the way": 0}}, "top": {"r²SCAN+rVV10": {"a_b_c_A": [5.303, 5.087, 5.082], "angles_deg": [89.8, 92.7, 90.0], "volume_per_cation_site_A3": 34.24, "by_element": {"Gd": {"coordination": 6.6, "bond_A": 2.308, "bader_charge_e": 2.21}, "Hf": {"coordination": 6.4, "bond_A": 2.119, "bader_charge_e": 2.73}, "O": {"coordination": 3.3, "bond_A": 2.127, "bader_charge_e": -1.37}}, "mean_anion_shifts_from_fluorite_A": {"tetragonal_along_a": 0.372, "polar_along_c": 0.191, "antipolar_along_c": 0.259}, "mean_stress_in_the_plane_GPa": 1.4}, "gap_eV": {"r²SCAN+rVV10": 4.13, "HSE06": 5.26}}}, "changes": {"from": "HfO2 with Gd on 6.25% of the cation sites and compensating vacancies on 1.56% of the O sites, as a (001) film at 0% biaxial strain", "the barrier to uniform reversal by the tetragonal structure, in meV per formula unit": {"r²SCAN+rVV10": -0.4, "PBEsol": 0.7, "LDA": 2.7, "HSE06": 1.4, "methods_agree_on_the_sign": "too close to tell among these, but there is no value in r²SCAN"}, "the barrier to uniform reversal with the layers changing roles, in meV per formula unit": {"r²SCAN+rVV10": -16.9, "HSE06": -16.3, "methods_agree_on_the_sign": "yes"}, "the barrier to uniform reversal across the cation planes, in meV per formula unit": {"r²SCAN+rVV10": 1.4, "r²SCAN": 4.0, "PBEsol": 1.4, "LDA": -2.2, "HSE06": 4.9, "methods_agree_on_the_sign": "no"}, "the barrier on the lowest free path found, in meV per formula unit": {"r²SCAN+rVV10": -11.1, "PBEsol": -11.4, "LDA": -6.1, "HSE06": -18.8, "methods_agree_on_the_sign": "yes", "note": "The other case's record lists a doubt on this. The two paths lead to different reversed states, by different routes, which the methods can rank differently."}, "the polarisation that reverses by the tetragonal structure, in μC/cm²": {"r²SCAN+rVV10": -3.1, "r²SCAN": -3.5, "PBEsol": -3.0, "LDA": -2.5, "methods_agree_on_the_sign": "yes"}, "the polarisation that reverses across the cation planes, in μC/cm²": {"r²SCAN+rVV10": 0.9, "r²SCAN": 1.3, "PBEsol": 0.8, "LDA": 0.2, "methods_agree_on_the_sign": "too close to tell"}}, "r²SCAN+rVV10_structure_at_the_top_with_the_layers_changing_roles": {"cell_A": [[10.607, 0.0, 0.0], [0.0, 10.173, 0.0], [-0.603, 0.023, 10.192]], "fractional_positions": {"Gd": "0.0046 0.0085 0.0103; 0.2396 0.5032 0.2624", "Hf": "0.0246 0.0105 0.5004; 0.9822 0.2516 0.2614; 0.9769 0.2576 0.7660; 0.0073 0.5134 0.0035; 0.0238 0.5110 0.5035; 0.9848 0.7432 0.2552; 0.9811 0.7558 0.7632; 0.2353 0.0020 0.2658; 0.2285 0.9887 0.7621; 0.2525 0.2286 0.9872; 0.2746 0.2370 0.5041; 0.2295 0.4958 0.7643; 0.2571 0.7384 0.0036; 0.2760 0.7408 0.5047; 0.5069 0.0171 0.0075; 0.5288 0.0102 0.5058; 0.5057 0.2459 0.2685; 0.4827 0.2610 0.7678; 0.5069 0.5160 0.0010; 0.5225 0.5174 0.4993; 0.4852 0.7523 0.2567; 0.4804 0.7593 0.7678; 0.7399 0.0032 0.2556; 0.7333 0.9877 0.7703; 0.7571 0.2410 0.0047; 0.7764 0.2358 0.5048; 0.7306 0.5066 0.2561; 0.7299 0.4950 0.7610; 0.7581 0.7357 0.0012; 0.7767 0.7399 0.5001", "O": "0.1545 0.1436 0.1320; 0.1164 0.1429 0.3765; 0.1751 0.1158 0.6186; 0.1121 0.1411 0.8681; 0.0648 0.3973 0.1655; 0.1692 0.3932 0.4343; 0.0659 0.4026 0.6774; 0.1607 0.3969 0.9296; 0.1260 0.6505 0.1199; 0.1170 0.6434 0.3779; 0.1698 0.6217 0.6205; 0.1038 0.6298 0.8705; 0.0710 0.9052 0.1951; 0.1853 0.9055 0.4305; 0.0679 0.8980 0.6673; 0.1519 0.8801 0.9086; 0.3969 0.1545 0.1225; 0.3737 0.1136 0.3752; 0.4287 0.1373 0.6202; 0.3562 0.1085 0.8738; 0.4118 0.3635 0.3959; 0.3173 0.3488 0.6752; 0.4017 0.3583 0.9277; 0.3874 0.6168 0.1243; 0.3754 0.6233 0.3819; 0.4201 0.6296 0.6253; 0.3556 0.6160 0.8754; 0.3182 0.8560 0.1660; 0.4300 0.8575 0.4179; 0.3229 0.8527 0.6704; 0.4048 0.8593 0.9232; 0.6407 0.1396 0.1307; 0.6251 0.1379 0.3817; 0.6772 0.1149 0.6246; 0.6028 0.1373 0.8802; 0.5509 0.4085 0.1695; 0.6668 0.3922 0.4127; 0.5661 0.3994 0.6663; 0.6504 0.3934 0.9175; 0.6343 0.6403 0.1260; 0.6174 0.6432 0.3746; 0.6691 0.6188 0.6169; 0.6074 0.6377 0.8743; 0.5648 0.9118 0.1745; 0.6813 0.8990 0.4174; 0.5709 0.8968 0.6711; 0.6491 0.8941 0.9252; 0.8818 0.1242 0.1369; 0.8683 0.1052 0.3812; 0.9256 0.1332 0.6210; 0.8486 0.1212 0.8728; 0.8088 0.3537 0.1706; 0.9220 0.3518 0.4202; 0.8170 0.3526 0.6687; 0.9040 0.3578 0.9226; 0.8825 0.6117 0.1238; 0.8652 0.6063 0.3733; 0.9184 0.6289 0.6208; 0.8547 0.6100 0.8742; 0.8192 0.8487 0.1684; 0.9323 0.8451 0.4236; 0.8187 0.8506 0.6680; 0.8906 0.8518 0.9096"}}, "notes_on_the_results": {"doubts": ["In r²SCAN the band by the tetragonal structure settled on another way than in r²SCAN+rVV10, so its top (67.0 meV per formula unit) isn't counted as this route's barrier.", "In PET-MAD the free path passes through a structure 45 meV per formula unit below both polar states. The barrier that is given counts from the start, and the climb out of that structure is larger.", "On the free path HSE06 has only a point at the r²SCAN+rVV10 top, and is much lower there. Its own top may lie elsewhere on that path and be higher."]}, "run_times": ["tighter r²SCAN+rVV10 relaxations of the phases in our DFT code, 6 runs (95 atoms): 71 to 98 s each on 8 vCPUs (AMD EPYC, AMD EPYC 9755).", "one route's r²SCAN+rVV10 relaxations and elastic bands in our DFT code, with starts and steps from PET-MAD, 3 runs (95 atoms): 1,421 to 1,878 s each on 8 vCPUs (AMD EPYC 9755).", "a search for paths with PET-MAD, and its r²SCAN+rVV10 saddles in our DFT code, 2 runs (95 atoms): 1,080 to 2,308 s each on 16 vCPUs (AMD EPYC 9755, Intel Xeon 6975P-C).", "r²SCAN+rVV10 single points in our DFT code, with a search for lower electronic states and Bader charges (95 atoms): 2,412 s on 8 vCPUs (AMD EPYC 9755).", "the phases, bands and saddle relaxed again in r²SCAN, in our DFT code, with steps from PET-MAD (95 atoms): 5,734 s on 8 vCPUs (AMD EPYC 9755).", "tighter r²SCAN relaxations of the phases in our DFT code (95 atoms): 328 s on 8 vCPUs (AMD EPYC 9755).", "r²SCAN single points in our DFT code, with a search for lower electronic states (95 atoms): 1,164 s on 8 vCPUs (AMD EPYC 9755).", "the phases, bands and saddle relaxed again in PBEsol, in our DFT code, with steps from PET-MAD (95 atoms): 2,054 s on 8 vCPUs (AMD EPYC 9755).", "tighter PBEsol relaxations of the phases in our DFT code (95 atoms): 287 s on 8 vCPUs (AMD EPYC 9755).", "PBEsol single points in our DFT code, with a search for lower electronic states (95 atoms): 631 s on 8 vCPUs (AMD EPYC 9755).", "the phases, bands and saddle relaxed again in LDA, in our DFT code, with steps from PET-MAD (95 atoms): 2,203 s on 8 vCPUs (AMD EPYC 9755).", "tighter LDA relaxations of the phases in our DFT code (95 atoms): 367 s on 8 vCPUs (AMD EPYC 9755).", "LDA single points in our DFT code, with a search for lower electronic states (95 atoms): 673 s on 8 vCPUs (AMD EPYC 9755).", "HSE06 single points in our DFT code, with a search for lower electronic states, 3 runs (95 atoms): 15 to 89 s each on one H100.", "r²SCAN+rVV10 single points in our DFT code, with a search for lower electronic states and Berry phases (95 atoms): 3,827 s on 8 vCPUs (AMD EPYC 9755).", "r²SCAN single points in our DFT code, with a search for lower electronic states and Berry phases (95 atoms): 4,066 s on 8 vCPUs (AMD EPYC 9755).", "PBEsol single points in our DFT code, with a search for lower electronic states and Berry phases (95 atoms): 1,933 s on 8 vCPUs (AMD EPYC 9755).", "LDA single points in our DFT code, with a search for lower electronic states and Berry phases (95 atoms): 2,258 s on 8 vCPUs (AMD EPYC 9755)."]}